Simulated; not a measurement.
{"step": "Ni(EtCp)2* + H* → Ni(EtCp)* + EtCpH*", "covered_by": "H*, 4 in the cell, or 2.6 a nm²", "abbreviations": {"EtCpH": "1-ethylcyclopentadiene, C7H10", "EtCp": "ethylcyclopentadienyl, C7H9"}, "face": "NiSi(111)", "about": "Part of a network of reactions for the thermal atomic layer deposition of NiSi on itself. The slab was cut from the crystal at rev-vdW-DF2's lattice (a = 5.156, b = 3.364, c = 5.600 Å), and is 8.2 Å thick, with its lowest 57% of atoms held and Ni and Si outermost. In rev-vdW-DF2 it had the lowest surface energy, by only 1 to 3%, of 39 endings of 9 low-index faces that aren't polar, each in its smallest cell, at chemical potentials midway between those of the film's equilibria with its two neighbouring solids. In rev-vdW-DF2's tests of this slab with Cl, CO and an adatom, a finer k-mesh than the energies' moved an energy of adsorption by up to 0.01 eV (0.8%), a wider cell (where the site was the same) by 0.009 eV (0.7%), and more held layers by 0.03 eV (2.3%), where the percentages are of those energies' mean size.", "method": "Plane-wave PAW DFT in our DFT code. rev-vdW-DF2 made the structures and vibrations, from starts that learned potentials proposed, and r²SCAN+rVV10, optB88-vdW and RPBE are single points on those structures. optB88-vdW is close kin to rev-vdW-DF2, so their agreement shows little. RPBE has no dispersion, so it binds large fragments too weakly, to the slab and to each other. A star marks what is adsorbed. Energies are electronic, with no zero-point energy unless they say so. PET-MAD ran with D3 dispersion. The slab is Ni56Si64, with its lowest 68 atoms held, in a cell of 1.54 nm² by 27.5 Å, with a dipole correction. Its k-mesh is 2×2 shifted for structures and 3×3 shifted for energies, which are extrapolated from a Gaussian smearing of 0.2 eV. Each energy had a search for lower electronic states. rev-vdW-DF2's also tested for a magnet, and the other methods have spin only where it found one. In a bond or a structure the slab's atoms are marked (s) and the layer's (l), and z is from the slab's highest atom under the layer alone. Atoms count as bonded within 1.22 times the sum of their covalent radii plus 0.1 Å, and hollows of different stacking aren't told apart. Wavenumbers are with the slab held still, so by the reduced mass the stretch of a bond to one of its atoms is too low, by up to about half where that atom is much the lighter. The layer is held still too, so the stretch of a heavy atom's bond to one of its light atoms can be several times too low. The layer's copies are spectators, and whatever the equation names is added to them. Every structure has that same count, which stay whole on the slab but are arranged anew, and its energy is taken against the layer alone, as its own search arranged it, which needn't be the lowest way. What is added can squeeze the spectators into the rest of a small cell, which can cost more than on a wide face at this coverage. Only a metal atom that is added, bare or in a complex, may bond to spectators, and not if one of its ligands is their like. Any other bond to one counts as another species, and so as another step. Whether such a layer would form, or last at a process's temperature, isn't tested here. Each reactant and product is at its lowest found, in a cell of its own with the whole layer. But Ni(EtCp)2* was sought by landing the free molecule, so a lower form may lie behind a barrier. A path may pass through such a form, and the values still count from the given one.", "the_layer_alone_in_rev-vdW-DF2": {"copies_by_their_bonds": {"H to 1 Si": 4}}, "search": "The learned potential PET-MAD began 64 scans, tried tops in 96 further arrangements of the spectators, and refined the lowest. DFT tried 2 of its lowest paths, and a lower one may exist. Moves between sites, of the spectators too, are taken to be faster than the step.", "known_errors": ["Against 15 barriers of small molecules on Ru, Rh, Ir and NiAl, derived from measurements (three are those of functionals that match molecular beams, one of them RPBE), the mean absolute error was 0.41 eV (46% of the mean size) in rev-vdW-DF2, 0.50 (55%) in r²SCAN+rVV10, 0.35 (39%) in optB88-vdW and 0.16 (18%) in RPBE. On average rev-vdW-DF2 put the 7 from the gas 0.56 eV (77%) too low, the 5 splittings on the surface 0.29 eV (31%) too low and the 3 recombinations 0.28 eV (22%) too high. In rev-vdW-DF2, 29 differences between them of over 0.2 eV (0.87 on average) were 58% off, and 86% had the right sign. So rev-vdW-DF2 missed our pass mark (0.2 eV and 25%, with differences under 50% off and 85% right in sign). RPBE met it. Trends between faces are barely tested. No measured case had a halogen, a precursor or a large ligand, or was on Mo or a silicide.", "In all 26 whole reactions that were checked against tabulated enthalpies (of metal halides, carbonyls and RuO₄), all four methods put the way from the gaseous precursor to the film too far uphill, by a mean 1.6 to 1.9 eV a molecule (47% to 57% of the mean size). Their spread doesn't show this error, and how it's shared among the steps is unknown.", "That check is of clean faces. Among spectators only two values were checked, water's binding among O on Ru and CO's barrier to burning among O on Rh (with 0.44 of a layer, against the measured 0.5), and the mean absolute error was 0.18 eV (20% of the mean size) in rev-vdW-DF2, 0.33 (37%) in r²SCAN+rVV10, 0.18 (21%) in optB88-vdW and 0.27 (30%) in RPBE. These are too few for a pass.", "A lower arrangement may exist. A fragment that is no step's reactant has seldom had such a start.", "Of 161 random states and tops on covered faces, a search twice as long from another seed found one lower by over 0.1 eV for 29 (18%), by 1.12 eV at most, and only a higher one for 25. It found one for 1 of the 2 that had none.", "In 14 random cases with no spin in the narrower cells, VASP's r²SCAN+rVV10 gave the saddles' heights over their two ends within 0.008 eV of this program's on average (1.0% of their mean size), and 0.04 eV at worst."], "outcome": "The top is a saddle that was converged on DFT's forces, with a negative curvature along its mode. DFT relaxations from its two sides gave the structures before and after it. Those could stop at 0.05 eV/Å, so either may be a shelf and no true minimum. It's the highest point of a path of several stages, not all of which DFT followed. The saddle's mode hardly changes the reacting Ni–C or C–H distance, so it's mainly another motion, such as a turn, a slide or an approach to the slab.", "top_above_the_reactants_eV": {"covered": {"rev-vdW-DF2": 1.14, "r²SCAN+rVV10": 1.01, "optB88-vdW": 1.11, "RPBE": 1.1, "range": "0.13 eV, 12% of their mean size (0.13 eV without RPBE)"}}, "rates": {"about": "By transition-state theory, at kT/h over the highest in free energy of the top and the two sides, with no tunnelling, diffusion or count of equivalent paths. Where two fragments meet, a constant is per site, and is to be multiplied by both coverages. The adsorbate's atoms vibrate harmonically on a rigid slab, with imaginary modes and those under 50 cm⁻¹ raised to that, which understates the entropy of what is loosely bound. They leave out the layer's own vibrations and the entropy of its arrangements. The products apart have no energy here, so no rise to them is counted.", "°C": [200, 300, 400], "forward": {"rev-vdW-DF2_zero_point_change_to_the_top_eV": 0.03, "rev-vdW-DF2_prefactor_over_the_top_at_300_°C_per_s": "1.4e+13", "log10_rate_constant_per_s": {"rev-vdW-DF2": [0.6, 2.8, 4.4], "r²SCAN+rVV10": [2.1, 4.0, 5.4], "optB88-vdW": [1.0, 3.2, 4.7], "RPBE": [1.1, 3.2, 4.7], "range": [1.5, 1.2, 1.0], "range_without_RPBE": [1.5, 1.2, 1.0]}}}, "in_rev-vdW-DF2": {"apart": {"Ni(EtCp)2*": "C to 1 Si (×2)", "H*": "H to 1 Si"}, "along_the_path": {"before": {"eV_against_the_top_on_the_structures_mesh": -1.11, "parting_Ni1–C28_Å": 1.99, "forming_C32–H34_Å": 1.12, "bonded": "C to 1 Si"}, "top": {"eV_against_the_top_on_the_structures_mesh": 0.0, "parting_Ni1–C28_Å": 2.09, "forming_C32–H34_Å": 1.11, "bonded": "C to 1 Si (×2)"}, "after": {"eV_against_the_top_on_the_structures_mesh": -2.57, "parting_Ni1–C28_Å": 3.95, "forming_C32–H34_Å": 1.11, "bonded": "Ni to 2 Ni and 2 Si; C to 1 Si (×2)"}}, "at_the_top": {"bonds_to_the_slab_Å": {"C28–Si(s)": [2.03], "C30–Si(s)": [1.95]}, "own_bonds_Å": {"C2–C6": 1.53, "Ni1–C9": 2.14, "C6–C9": 1.5, "Ni1–C10": 2.12, "C9–C10": 1.43, "Ni1–C12": 2.1, "C10–C12": 1.43, "Ni1–C14": 2.12, "C12–C14": 1.44, "Ni1–C16": 2.14, "C9–C16": 1.44, "C14–C16": 1.42, "C18–C22": 1.53, "C22–C25": 1.49, "C25–C26": 1.36, "Ni1–C28": 2.09, "C26–C28": 1.49, "Ni1–H29": 1.71, "C28–H29": 1.16, "C28–C30": 1.56, "C25–C32": 1.5, "C30–C32": 1.55}, "bader_charge_e": -0.76, "bader_charges_e": {"Ni1": 0.61, "C2": 0.03, "C6": 0.07, "C9": -0.09, "C10": -0.12, "C12": -0.13, "C14": -0.11, "C16": -0.11, "C18": 0.03, "C22": 0.05, "C25": -0.02, "C26": -0.09, "C28": -0.58, "C30": -0.61, "C32": 0.02}, "work_function_eV": {"the_layer_alone": 4.91, "with_it": 4.01}, "moment_of_the_cell_μB": 1.37, "wavenumbers_cm-1": "101i 45 45 59 64 66 73 78 92 102 124 148 174 185 211 218 242 251 263 285 318 346 384 408 417 459 560 572 604 637 642 733 736 759 763 772 807 819 822 834 859 867 880 883 930 957 965 984 989 1010 1028 1031 1034 1051 1053 1056 1104 1143 1147 1178 1191 1215 1234 1243 1248 1273 1286 1300 1321 1341 1347 1363 1367 1390 1403 1409 1423 1441 1445 1448 1452 1453 1572 2334 2761 2843 2886 2902 2905 2920 2939 2943 2963 3001 3004 3009 3018 3103 3123 3128 3137 3146", "to_the_nearest_spectators_Å": ["H8–H(l) 2.27", "H21–H(l) 2.61", "H5–H(l) 2.73"]}}, "notes": ["Some of the clean face's values are from a cell of another width.", "The clean face's top is no saddle."], "doubts": ["Some of these results are doubtful; see the notes after them."], "notes_on_the_results": {"doubts": ["The new bond has already formed in the minimum before this top. DFT didn't follow the way there, so the barrier may be too low."]}, "run_times": ["a search for a fragment's layers with the learned potential PET-MAD (157 atoms): 5,716 s on 16 vCPUs (Intel Xeon).", "anneals by molecular dynamics, and relaxations with a learned potential, and not DFT (124 atoms): 100 s on one shared H100.", "relaxations with a learned potential, and not DFT (124 atoms): 1 s on one shared H100.", "rev-vdW-DF2 relaxation of a slab in our DFT code, 4 runs (124 atoms): 77 to 171 s each on 16 vCPUs (AMD EPYC, Intel Xeon).", "rev-vdW-DF2 single point on a slab in our DFT code, with a search for lower electronic states, 3 runs (124 atoms): 57 to 465 s each on 16 vCPUs (AMD EPYC, Intel Xeon).", "a search for a fragment's poses with the learned potential PET-MAD (153 atoms): 2,976 s on 16 vCPUs (AMD EPYC).", "a search for a step's saddles with the learned potential PET-MAD, 2 runs (154 to 158 atoms): 7,521 to 7,718 s each on 16 vCPUs (AMD EPYC).", "a search for a fragment's poses among spectators with the learned potential PET-MAD (157 atoms): 983 s on 16 vCPUs (AMD EPYC).", "rev-vdW-DF2 search for a saddle and its ends in our DFT code, with the learned potential PET-MAD choosing the steps (158 atoms): 19,342 s on 16 vCPUs (Intel Xeon).", "r²SCAN+rVV10 single point on a slab in our DFT code, with a search for lower electronic states (124 atoms): 301 s on 16 vCPUs (Intel Xeon).", "optB88-vdW single point on a slab in our DFT code, with a search for lower electronic states (124 atoms): 85 s on 16 vCPUs (AMD EPYC).", "RPBE single point on a slab in our DFT code, with a search for lower electronic states (124 atoms): 105 s on 16 vCPUs (Intel Xeon).", "rev-vdW-DF2 single point on a slab in our DFT code, with a search for lower electronic states (158 atoms): 274 s on 32 vCPUs (AMD EPYC).", "r²SCAN+rVV10 single point on a slab in our DFT code, with a search for lower electronic states (158 atoms): 342 s on 32 vCPUs (AMD EPYC).", "optB88-vdW single point on a slab in our DFT code, with a search for lower electronic states (158 atoms): 269 s on 32 vCPUs (AMD EPYC).", "RPBE single point on a slab in our DFT code, with a search for lower electronic states (158 atoms): 380 s on 32 vCPUs (AMD EPYC).", "rev-vdW-DF2 force constants of an adsorbate by finite differences in our DFT code, 6 runs (158 atoms): 1,746 to 6,730 s each on 16 vCPUs (AMD EPYC, Intel Xeon)."]}